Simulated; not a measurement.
{"formula": "K3YSi2O7", "space_group": "P6_3/mmc", "property": "thermal expansion", "method": {"name": "harmonic phonons by finite displacements in r²SCAN", "program": "Our DFT code for the forces and phonopy 4.13 for the interpolation, with our own scripts for the force constants and sums", "known_error": "In our tests of r²SCAN, 11 of 136 crystals with a measured structure had an imaginary mode, and in 7 crystals whose lowest mode was at 20i to 73i cm⁻¹, VASP's lay within 9 cm⁻¹ of it."}, "notes": ["The remaining notes are on the crystal's structure and ground state.", "The gap in r²SCAN is typically 20 to 30% too narrow, by our tests."], "caution": "Some of these results are doubtful; see the notes after them.", "values": {"mean_linear_expansion_at_300_K_1e-6_per_K": null}, "structure": {"cell": {"a": 5.775, "c": 14.102}, "sites": [["K", "2b", 0, 0, 0.25], ["K", "4f", "1/3", "2/3", 0.5882], ["Y", "2a", 0, 0, 0], ["Si", "4f", "1/3", "2/3", 0.133], ["O", "2c", "1/3", "2/3", 0.25], ["O", "12k", 0.1795, 0.359, 0.0965]], "relaxed_in": "r²SCAN", "starting_structure": "a calculated one from the Materials Cloud three-dimensional crystals database, as copied in the data set Massive Atomic Diversity"}, "ground_state": {"method": "r²SCAN", "program": "our DFT code", "energy_above_hull_meV_per_atom": 0, "magnetic_order": "none"}, "notes_on_the_results": {"notes": ["No expansion was calculated, since the quasi-harmonic approximation needs every phonon to be real.", "There are imaginary modes at 2 of the 4 wavevectors that were calculated. The lowest calculated mode is 45i cm⁻¹ at Γ. It has 68% of its kinetic energy on O and 29% on K. O moves furthest. So the crystal would distort at 0 K, unless zero-point motion prevents it. Heat can make such a structure stable, which harmonic phonons can't show."]}, "run_times": {"this_property": ["Our DFT code, r²SCAN single point (26 atoms, 32 k-points): 18 s on 4 vCPUs (AMD EPYC).", "Our DFT code, r²SCAN single point, 46 runs: from 8 s (26 atoms, 32 k-points) to 20 s (52 atoms, 16 k-points) on 16 vCPUs (AMD EPYC), summing to 11 min.", "Our DFT code, r²SCAN DFPT permittivity and Born charges with their ground state (26 atoms, 32 k-points, further k-points of its own for the field's response): 15 s on 16 vCPUs (AMD EPYC).", "phonopy, phonon spectrum and thermal properties from given force constants (26 atoms): 6 s on 4 vCPUs (AMD EPYC).", "phonopy, phonon density of states from given force constants (26 atoms): 3 s on 4 vCPUs (AMD EPYC).", "Together these used 3.0 vCPU-hours."]}}